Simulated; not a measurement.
{"formula": "ZnBeTe2", "space_group": "I-42d", "property": "surface energy and band edges", "of": {"face": "(1 0 1)", "terminations": ["half a plane of Te, with Zn at 0.66 Å beneath it as cut", "half a plane of Te, with Zn at 0.66 Å beneath it as cut"]}, "method": {"name": "r²SCAN+rVV10 on a slab, with HSE06 for the band edges that are marked so", "program": "dft", "known_error": "In our tests on ten faces, ionisation energies were on average 0.4 eV off in HSE06 and 0.8 in r²SCAN, and up to 1.1 and 1.7 too low (MgO), and seven faces' affinities 0.3 and 0.4 eV off on average, and up to 0.9 and 1.2; the surface energy is untested."}, "notes": ["The band edges are the crystal's own, and leave out the face's states in the gap, which either side may hold.", "The cut leaves half of one plane on each side, and a face that ends in a whole plane can have very different values.", "The cut breaks 7.8 Zn–Te (2.63 Å) and 2.6 Be–Te (2.45 Å) bonds per nm², for the two new faces together.", "The slab's two sides end in the same planes, but their atoms may lie differently, so its energy and stress are their means, and any pair of numbers has one for each.", "The slab is bare and stoichiometric. A learned potential (PET-OMat) chose its cut and starting positions, from which r²SCAN+rVV10 relaxed it, with its middle held. A reconstruction may have been missed.", "The remaining notes are on the crystal's structure and ground state.", "The gap in r²SCAN+rVV10 is typically 20 to 30% too narrow, by our tests.", "With spin–orbit coupling a gap in r²SCAN+rVV10 is usually too narrow, so it needn't be nearer the real one than the gap without."], "caution": "Some of these results are doubtful; see the notes after them.", "values": {"mean_surface_energy_J_per_m2": 0.78, "ionisation_energy_eV": [5.89, 5.57], "electron_affinity_eV": [3.57, 3.26], "ionisation_energy_hse06_eV": [6.14, 5.82], "electron_affinity_hse06_eV": [3.35, 3.03], "filled_surface_states_above_valence_top_eV": 0.6, "empty_surface_states_below_conduction_bottom_eV": 0.33, "mean_tensile_surface_stress_averaged_over_directions_N_per_m": 0.2, "outer_atoms_move_out_from_slab_middle_A": [{"Te": 0.18}, {"Te": 0.09}]}, "structure": {"cell": {"a": 5.872, "c": 11.636}, "sites": [["Zn", "4a", 0, 0, 0], ["Be", "4b", 0, 0, 0.5], ["Te", "8d", 0.276, 0.25, 0.125]], "relaxed_in": "r²SCAN+rVV10", "starting_structure": "a calculated one from the Alexandria database", "slab": {"atoms": 64, "thickness_A": 21.0, "surface_cell": {"a": 7.15, "b": 10.96, "gamma": 102.2}}}, "ground_state": {"method": "r²SCAN+rVV10", "program": "dft", "energy_above_hull_meV_per_atom": 6, "magnetic_order": "none"}, "notes_on_the_results": {"notes": ["Relaxing forms new Zn–Be bonds of 2.59 Å.", "It moves Zn atoms by up to 2.0 Å, so the values are of a face that has rearranged, and may no longer end as it was cut.", "The values leave out spin–orbit coupling, which takes the crystal's gap from 2.32 to 2.03 eV, and can move both band edges.", "Another cut of this face gives 0.81 J/m², as the mean of its two sides.", "Another cut of this face gives 0.83 J/m²."]}, "run_times": {"this_property": ["The learned potential PET-OMat, first guess at the structure, which DFT may not use (8 atoms): 9 s on 4 vCPUs (Intel Xeon).", "The learned potential PET-OMat, screening and relaxations of candidate slabs, 3 runs (at most 128 atoms): from 39 s (1 face) to 3.6 min (13 faces) on 16 vCPUs (AMD EPYC), summing to 6.0 min.", "r²SCAN+rVV10 relaxation in a fixed cell, 10 runs (cell with vacuum): from 19 s (24 atoms, 9 k-points, 4 steps) to 1.7 min (48 atoms, 6 k-points, 12 steps) on 16 vCPUs (AMD EPYC), summing to 8.4 min.", "r²SCAN+rVV10 single point, 6 runs: from 10 s (8 atoms, 54 k-points) to 35 s (24 atoms, 9 k-points, cell with vacuum) on 4 vCPUs (AMD EPYC), summing to 2.1 min.", "r²SCAN+rVV10 single point, 18 runs: from 16 s (48 atoms, 3 k-points, cell with vacuum) to 3.4 min (64 atoms, 40 k-points, cell with vacuum) on 16 vCPUs (AMD EPYC), summing to 17 min.", "r²SCAN+rVV10 single point with band energies, 5 runs (cell with vacuum): from 62 s (40 atoms, 9 k-points, bands at 20 k-points) to 2.3 min (64 atoms, 8 k-points, bands at 18 k-points) on 16 vCPUs (AMD EPYC), summing to 9.4 min.", "r²SCAN+rVV10 single point with band energies, 2 runs (8 atoms, bands at 1 k-point): 7 s (75 k-points) and 8 s (32 k-points) on 4 vCPUs (AMD EPYC).", "HSE06 single point with band energies (8 atoms, 75 k-points, bands at 3 k-points): 20 s on 16 vCPUs (AMD EPYC).", "HSE06 single point, 5 runs (cell with vacuum): from 37 s (24 atoms, 4 k-points) to 1.8 min (48 atoms, 4 k-points) on 16 vCPUs (AMD EPYC), summing to 7.1 min.", "Together these used 13 vCPU-hours.", "These runs were for 5 cuts of its faces together."]}}